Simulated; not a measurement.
{"material": "amorphous SiO₂/largely crystalline HfO₂ with an oxide layer of 50% Li and 50% Lu", "family": "dipole layers between amorphous silica and largely crystalline hafnia", "design": {"dopant": "Li", "codopant": "Lu", "share": 50}, "added_cations_1e14_per_cm2": {"Li": 3.63, "Lu": 3.63}, "method": "Learned potentials made this structure. NEP89 quenched the two films, and PET-MAD relaxed them, and then, with every mass set to 25 u, melted the middle of the stack at 5000 K, held it at 3200 K for 4.5 ps, cooled it to 1400 K in 9 ps and then to 100 K, and relaxed it. r²SCAN at 500 eV (PAW, Γ point, dipole correction) then relaxed it for up to 12 steps, towards 0.12 eV/Å. Atoms tagged 0 stayed where the potentials put them, and those tagged 2 moved as one body. The undoped stacks' and crystalline oxides' values were calculated beforehand in the DFT code, with the same PAW files. A threshold shift is the vacuum step of a blank, which is the same stack with a layer of HfO₂, less this stack's.", "check_against_measurements": "This method missed its check: for six elements, differences between mean shifts were 0.32 V off, where 0.25 was allowed and predicting no change gives 0.44. That supports a large change's direction, and not its size. The other quantities are unchecked. No measured shift was compared for Li. No measured shift was compared for Lu.", "limits": "There is no silicon channel, gate metal or fixed charge, and the layer was put at the interface by hand. The potentials have no explicit long-range electrostatics. PET-MAD's energies favour large dipoles more than r²SCAN's do, so it probably exaggerates differences between layers. The slab's free faces can set its gap. The melt's height is fixed by an assumed volume for each oxide, which the added thickness mostly repeats.", "note": "This is one small glass. Its step scatters from glass to glass by 0.6 to 1.2 V, depending on the layer, so only the mean of many is a prediction. A state's shares are as the DFT code divides it among the atoms, and another division would give other shares.", "zero_of_the_shifts": "The blank only adds HfO₂ to HfO₂, which should shift nothing, yet its vacuum step lies 0.26 ± 0.05 V from that of the stack with no layer, for an unknown cause. So the zero of these shifts is unsure by about that much, and those from the blank were mostly more negative than the measured ones.", "threshold_shift_of_all_cells_V": {"mean": -0.632, "standard_error": 0.084, "cells": 128, "mean_from_the_stack_with_no_layer": -0.367}, "r2SCAN": {"vacuum_step_hafnia_less_silica_eV": -0.409, "slab_gap_eV": 4.352, "highest_filled_state_shares": {"O": 0.96, "Si": 0.0, "Hf": 0.04, "Li": 0.0, "Lu": 0.0}, "lowest_empty_state_shares": {"O": 0.62, "Si": 0.07, "Hf": 0.18, "Li": 0.04, "Lu": 0.09}, "threshold_shift_V": -0.973, "largest_force_left_eV_per_angstrom": 0.118, "dopants": {"Li": {"effective_coordination_number": 3.34, "oxygen_bond_angstrom": 1.967, "share_of_its_oxygens_on_Si": 0.33, "share_of_its_oxygens_on_Hf": 0.83}, "Lu": {"effective_coordination_number": 5.18, "oxygen_bond_angstrom": 2.206, "share_of_its_oxygens_on_Si": 0.42, "share_of_its_oxygens_on_Hf": 0.68}}, "Si_O_Si_bridges": 42, "oxygens_on_one_Si": 12, "O_O_bonds": 0}, "structure_from_the_learned_potentials": {"cell_angstrom": [10.5, 10.5, 28.0], "elements": "O O O O O O O O Si O Si O O O Si O Si O O Si O Si O O Si Si Si O O O Si O O O Si O Si O O O Si O O O O O O O O Si Si Si Si O Si O O O O Si O O Si O Si O Si O O O Si Si Hf O O Hf Hf O O O O Hf O O O O O Hf O Hf O O O O Hf O O Hf O Hf O Hf O O O O O O Hf O O O O Hf Hf Hf O Hf O O Hf O O O Hf O Hf O O O Hf Hf O O Hf O Hf O O O Hf O Hf O Li O O Lu O Li O Lu Lu O Lu Li O Li O O", "tags": "0010101011011011001010000001111001010101011010001010001011110011101010112121222212122121111211212112121222112222121121221121221221221121111212111111111111111111", "positions_angstrom": [[5.346, 7.885, 5.469], [6.791, 5.822, 5.87], [5.988, 0.61, 9.878], [0.037, 2.566, 6.685], [6.54, 6.493, 12.214], [3.437, 4.273, 8.104], [8.219, 4.535, 12.096], [1.665, 0.792, 5.717], [3.109, 6.875, 13.232], [8.449, 10.32, 13.194], [1.586, 2.216, 6.479], [7.215, 5.139, 9.814], [1.879, 8.862, 11.225], [2.336, 8.826, 7.216], [7.168, 10.182, 9.31], [1.727, 3.218, 10.014], [7.77, 0.373, 6.318], [4.191, 5.452, 5.846], [5.512, 4.27, 11.628], [1.474, 7.513, 7.692], [5.467, 1.675, 12.217], [8.383, 5.905, 6.139], [7.542, 0.557, 7.914], [5.347, 9.317, 7.666], [9.937, 8.491, 5.929], [5.214, 8.133, 8.78], [2.143, 9.734, 5.854], [10.275, 2.969, 11.83], [4.431, 7.822, 13.276], [4.075, 8.079, 9.892], [2.313, 10.308, 11.804], [5.153, 6.782, 7.865], [8.458, 3.424, 8.005], [2.315, 2.789, 12.596], [2.932, 2.97, 8.919], [3.682, 0.182, 11.056], [5.375, 6.476, 6.268], [6.544, 9.024, 12.137], [8.534, 5.994, 7.764], [2.851, 6.518, 11.639], [9.028, 3.075, 6.507], [4.679, 2.47, 14.483], [9.762, 4.768, 9.921], [8.937, 9.77, 6.019], [0.162, 5.539, 12.342], [9.098, 7.178, 5.393], [3.725, 9.862, 5.414], [1.899, 6.135, 6.912], [8.335, 10.118, 10.477], [8.52, 4.809, 8.875], [6.055, 7.784, 13.058], [2.922, 4.879, 6.673], [5.168, 9.394, 6.037], [10.449, 7.977, 7.384], [8.139, 9.358, 11.928], [0.84, 8.941, 5.15], [6.683, 8.581, 9.391], [1.142, 0.862, 11.329], [9.069, 8.042, 12.18], [1.301, 2.48, 11.395], [6.382, 10.398, 5.604], [2.355, 1.893, 7.866], [2.628, 7.64, 10.482], [4.154, 2.424, 9.863], [5.969, 1.713, 13.81], [8.192, 1.866, 5.81], [4.849, 1.248, 10.766], [2.261, 3.598, 5.882], [1.702, 7.174, 9.255], [8.988, 4.465, 5.655], [9.742, 4.528, 11.531], [6.825, 5.11, 11.408], [3.9, 2.517, 22.424], [2.474, 10.32, 13.394], [2.611, 4.27, 22.794], [1.581, 9.59, 15.139], [1.234, 4.269, 21.325], [0.112, 9.52, 21.028], [7.892, 6.012, 20.834], [7.886, 9.514, 20.833], [6.814, 7.824, 19.14], [3.896, 9.517, 22.425], [2.007, 7.785, 19.163], [5.365, 6.018, 21.027], [5.05, 7.767, 22.846], [1.408, 4.333, 19.233], [2.638, 9.518, 20.842], [5.173, 4.251, 17.62], [9.847, 3.115, 15.14], [10.196, 1.781, 16.687], [6.74, 4.278, 19.181], [7.856, 7.766, 22.786], [4.082, 5.922, 17.159], [10.181, 8.638, 14.884], [1.233, 7.77, 21.326], [6.601, 0.782, 19.224], [2.605, 0.768, 22.796], [2.369, 9.723, 18.48], [9.458, 6.134, 15.131], [3.902, 6.017, 22.422], [3.805, 0.696, 18.531], [6.485, 4.269, 21.32], [3.931, 2.829, 17.026], [10.297, 7.77, 22.85], [5.052, 4.268, 22.847], [2.608, 7.77, 22.798], [3.937, 4.233, 19.149], [1.327, 2.639, 17.269], [9.145, 9.517, 22.417], [2.642, 6.021, 20.841], [0.114, 2.52, 21.028], [5.361, 9.52, 21.03], [6.467, 9.915, 16.977], [9.147, 2.518, 22.418], [7.737, 2.39, 18.68], [10.182, 7.098, 13.527], [5.048, 0.769, 22.849], [2.695, 2.491, 18.686], [7.855, 0.77, 22.782], [10.295, 0.768, 22.846], [10.262, 7.367, 16.702], [9.082, 3.429, 17.555], [7.858, 4.271, 22.795], [8.567, 8.578, 17.033], [6.478, 0.769, 21.317], [7.889, 2.526, 20.834], [7.695, 9.674, 18.563], [0.117, 6.02, 21.033], [10.299, 4.267, 22.848], [9.003, 0.821, 18.243], [1.232, 0.769, 21.324], [9.146, 6.016, 22.42], [0.918, 9.059, 17.085], [8.738, 0.749, 15.588], [6.481, 7.769, 21.316], [6.058, 0.313, 14.618], [2.593, 5.894, 18.668], [1.335, 0.744, 19.184], [6.723, 7.881, 14.542], [2.64, 2.515, 20.843], [7.658, 6.094, 18.678], [5.362, 2.52, 21.029], [7.693, 9.62, 15.33], [6.568, 2.708, 17.027], [0.192, 4.515, 17.831], [6.811, 5.55, 16.882], [1.344, 6.071, 17.015], [4.858, 0.888, 16.61], [7.328, 2.616, 13.993], [2.366, 1.661, 14.181], [3.404, 5.515, 14.04], [8.098, 4.094, 15.683], [9.333, 1.68, 13.702], [0.781, 0.889, 15.062], [4.07, 3.83, 12.98], [2.716, 5.56, 15.82], [3.165, 9.942, 16.361], [5.678, 6.959, 16.128], [1.787, 7.588, 13.91], [9.49, 6.254, 18.201]]}, "structure_after_r2SCAN": {"cell_angstrom": [10.5, 10.5, 28.0], "elements": "O O O O O O O O Si O Si O O O Si O Si O O Si O Si O O Si Si Si O O O Si O O O Si O Si O O O Si O O O O O O O O Si Si Si Si O Si O O O O Si O O Si O Si O Si O O O Si Si Hf O O Hf Hf O O O O Hf O O O O O Hf O Hf O O O O Hf O O Hf O Hf O Hf O O O O O O Hf O O O O Hf Hf Hf O Hf O O Hf O O O Hf O Hf O O O Hf Hf O O Hf O Hf O O O Hf O Hf O Li O O Lu O Li O Lu Lu O Lu Li O Li O O", "tags": "0010101011011011001010000001111001010101011010001010001011110011101010112121222212122121111211212112121222112222121121221121221221221121111212111111111111111111", "positions_angstrom": [[5.346, 7.885, 5.469], [6.791, 5.822, 5.87], [5.909, 0.579, 9.764], [0.037, 2.566, 6.685], [6.43, 6.664, 12.082], [3.437, 4.273, 8.104], [8.292, 4.864, 12.134], [1.665, 0.792, 5.717], [3.124, 7.069, 13.17], [8.44, 10.459, 13.094], [1.586, 2.216, 6.479], [7.216, 5.131, 9.806], [1.842, 8.94, 11.16], [2.336, 8.826, 7.216], [7.141, 10.181, 9.275], [1.697, 3.272, 9.948], [7.77, 0.373, 6.318], [4.191, 5.452, 5.846], [5.625, 4.308, 11.697], [1.474, 7.513, 7.692], [5.501, 1.704, 12.074], [8.383, 5.905, 6.139], [7.542, 0.557, 7.914], [5.347, 9.317, 7.666], [9.937, 8.491, 5.929], [5.214, 8.133, 8.78], [2.143, 9.734, 5.854], [10.228, 3.119, 11.755], [4.391, 8.077, 13.13], [4.056, 8.142, 9.862], [2.255, 10.413, 11.701], [5.153, 6.782, 7.865], [8.458, 3.424, 8.005], [2.242, 2.907, 12.512], [2.932, 2.97, 8.919], [3.604, 0.271, 10.921], [5.375, 6.476, 6.268], [6.533, 9.198, 12.002], [8.534, 5.994, 7.764], [2.872, 6.592, 11.605], [9.028, 3.075, 6.507], [4.627, 2.684, 14.276], [9.777, 4.871, 9.891], [8.937, 9.77, 6.019], [0.277, 5.692, 12.274], [9.098, 7.178, 5.393], [3.725, 9.862, 5.414], [1.899, 6.135, 6.912], [8.339, 10.209, 10.392], [8.52, 4.809, 8.875], [6.013, 7.985, 12.928], [2.922, 4.879, 6.673], [5.168, 9.394, 6.037], [10.449, 7.977, 7.384], [8.141, 9.478, 11.85], [0.84, 8.941, 5.15], [6.698, 8.566, 9.366], [1.058, 0.953, 11.244], [9.043, 8.148, 12.084], [1.231, 2.568, 11.328], [6.382, 10.398, 5.604], [2.355, 1.893, 7.866], [2.612, 7.708, 10.452], [4.176, 2.506, 9.84], [5.942, 1.928, 13.64], [8.192, 1.866, 5.81], [4.833, 1.273, 10.684], [2.261, 3.598, 5.882], [1.69, 7.184, 9.25], [8.988, 4.465, 5.655], [9.788, 4.716, 11.509], [6.852, 5.247, 11.401], [3.781, 2.967, 22.169], [2.445, 10.485, 13.277], [2.492, 4.72, 22.539], [1.532, 9.86, 15.018], [1.116, 4.719, 21.069], [-0.007, 9.969, 20.773], [7.773, 6.462, 20.579], [7.768, 9.964, 20.578], [6.678, 8.244, 18.919], [3.778, 9.967, 22.17], [1.889, 8.211, 18.927], [5.246, 6.468, 20.772], [4.932, 8.217, 22.59], [1.326, 4.768, 18.974], [2.52, 9.967, 20.587], [5.099, 4.678, 17.383], [9.77, 3.353, 14.953], [10.159, 2.078, 16.556], [6.654, 4.71, 18.927], [7.738, 8.216, 22.531], [4.027, 6.371, 16.951], [10.197, 8.848, 14.714], [1.115, 8.22, 21.071], [6.478, 1.218, 18.96], [2.487, 1.217, 22.541], [2.272, 10.157, 18.281], [9.398, 6.378, 15.019], [3.783, 6.467, 22.167], [3.698, 1.153, 18.337], [6.367, 4.719, 21.064], [3.865, 3.257, 16.786], [10.178, 8.22, 22.594], [4.934, 4.718, 22.592], [2.49, 8.22, 22.543], [3.864, 4.667, 18.913], [1.261, 3.093, 16.978], [9.026, 9.967, 22.162], [2.523, 6.471, 20.586], [-0.004, 2.969, 20.773], [5.242, 9.969, 20.774], [6.362, 10.238, 16.806], [9.028, 2.968, 22.163], [7.653, 2.806, 18.451], [10.196, 7.26, 13.434], [4.929, 1.218, 22.594], [2.599, 2.946, 18.426], [7.736, 1.22, 22.527], [10.176, 1.218, 22.591], [10.183, 7.723, 16.571], [9.041, 3.759, 17.336], [7.739, 4.72, 22.54], [8.462, 8.882, 16.894], [6.359, 1.219, 21.062], [7.77, 2.976, 20.579], [7.587, 10.083, 18.372], [-0.001, 6.47, 20.778], [10.181, 4.717, 22.593], [8.906, 1.201, 18.088], [1.113, 1.219, 21.069], [9.028, 6.466, 22.165], [0.775, 9.485, 16.938], [8.716, 0.961, 15.469], [6.362, 8.219, 21.061], [6.012, 0.554, 14.48], [2.522, 6.328, 18.446], [1.204, 1.204, 18.894], [6.676, 8.109, 14.403], [2.521, 2.965, 20.587], [7.558, 6.535, 18.42], [5.244, 2.969, 20.774], [7.602, 9.886, 15.187], [6.5, 3.104, 16.781], [0.145, 4.871, 17.536], [6.746, 5.932, 16.632], [1.29, 6.486, 16.792], [4.826, 1.283, 16.471], [7.299, 2.813, 13.805], [2.368, 1.858, 14.088], [3.498, 5.74, 13.996], [8.054, 4.41, 15.46], [9.308, 1.853, 13.586], [0.737, 1.154, 14.894], [3.958, 4.059, 12.83], [2.652, 5.923, 15.661], [3.1, 10.294, 16.227], [5.574, 7.313, 15.939], [1.795, 7.747, 13.827], [9.416, 6.576, 18.032]]}, "run_times": ["melt and quench of 2 cells with the learned potential PET-MAD, 64 runs (160 atoms): 1,886 to 5,383 s each on 4 vCPUs (AMD EPYC, Intel Xeon).", "r²SCAN relaxation, 128 runs (160 atoms): 102 to 1,441 s each on 16 vCPUs (AMD EPYC, Intel Xeon).", "HSE06 single point, 4 runs (160 atoms): 375 to 519 s each on 16 vCPUs (AMD EPYC)."]}